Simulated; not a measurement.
{"formula": "PbO", "space_group": "Pbcm", "property": "doping limits", "method": {"name": "r²SCAN+rVV10 supercells of the charged native defects, at one k-point, corrected for their size, and set against HSE06's band edges", "program": "VASP 6.6.1, with our DFT code for the band edges and the permittivity, and pydefect 0.10.1 for the correction", "known_error": "Where two crystals' limits differed by 0.75 eV or more, the one with the lower value had reached the higher measured carrier density in 26 of 26 p-type pairs, mostly against three oxides, and 36 of 47 n-type ones, and in wide gaps the limits can be too hopeful by 0.7 eV or more."}, "notes": ["A limit is the Fermi level at which the first of these native defects costs nothing, and says nothing of whether a dopant dissolves or is shallow.", "The remaining notes are on the crystal's structure and ground state.", "The gap in r²SCAN+rVV10 is typically 20 to 30% too narrow, by our tests.", "With spin–orbit coupling a gap in r²SCAN+rVV10 is usually too narrow, so it needn't be nearer the real one than the gap without."], "caution": "Some of these results are doubtful; see the notes after them.", "structure": {"cell": {"a": 5.93, "b": 5.509, "c": 4.706}, "sites": [["Pb", "4d", 0.2298, 0.0109, 0.25], ["O", "4d", 0.1329, 0.407, 0.25]], "relaxed_in": "r²SCAN+rVV10", "starting_structure": "a measured one from the Crystallography Open Database"}, "values": {"host_band_gap_eV": 2.96, "p_type_limit_above_valence_band_eV": 0.65, "n_type_limit_below_conduction_band_eV": -0.04, "growth_for_these_limits": "the best for each doping"}, "ground_state": {"method": "r²SCAN+rVV10", "program": "our DFT code", "energy_above_hull_meV_per_atom": 0, "magnetic_order": "none"}, "notes_on_the_results": {"notes": ["The limits are from vacancies of Pb and O; interstitial Pb and O; the antisites O on Pb and Pb on O. Net charges are in brackets, with any spin. With its electrons paired, each is taken at its usual charges, or, if it has none, at growing charges of both signs, up to one that is too great for it, and beyond 4 only as far as its ions' full charges lead. Unpaired electrons are tried where one of those states has a level for them. A listed state needn't be the defect's stable one anywhere in the gap, and at a high charge may include carriers that the host traps beside it. The supercell has 64 atoms, and its images lie 11.1 Å apart. There, at one mean-value k-point, away from Γ, VASP relaxed 44 defect structures with PBEsol, and then, with r²SCAN+rVV10, each defect's best at each charge that it held. A relaxation stops, often at its first step in the second functional, once it is predicted to gain under 4 meV more in the first or 8 meV in the second, and that gain is counted. One that runs out of steps may have up to 50 meV left. The size correction (after Kumagai and Oba) uses a static permittivity of 9 to over 200 by axis.", "Aligned by the mean electrostatic potential, HSE06's valence-band top lies 0.39 eV below r²SCAN+rVV10's, and its conduction-band bottom 0.15 eV above r²SCAN+rVV10's, whose gap is 2.42 eV with the supercell's settings. These values leave out spin–orbit coupling, which narrows the ground state's gap by 0.12 eV. The chemical potentials are bounded by the crystal's competing phases, calculated in our DFT code with r²SCAN+rVV10 at 0 K, and by O₂ at 1000 K and 1 bar, with free energies from CODATA and the NIST-JANAF tables. Any lower form of its own formula is ignored.", "p-type limit: 0.65 eV, counted from the valence-band top into the gap. With the Fermi level there, the O vacancy (2+) costs nothing. This is in the growth that favours p-type doping most, with chemical potentials, counted from the elements at 0 K, of −1.43 eV for Pb and −1.10 eV for O, in equilibrium with O₂ gas at 1000 K and 1 bar.", "In that growth, with the Fermi level at the valence-band top, the formation energies, in the order in which the donors would pin it, are −1.29 eV for the O vacancy (2+), −0.71 eV for Pb on O (4+), 0.07 eV for interstitial Pb (4+), 0.51 eV for interstitial Pb (3+, spin 1/2), 1.36 eV for O on Pb (5+, spin 1/2), 0.92 eV for Pb on O (3+, spin 1/2), 1.59 eV for O on Pb (4+), 1.16 eV for interstitial Pb (2+), 0.64 eV for the O vacancy (+, spin 1/2), 2.29 eV for O on Pb (3+, spin 1/2), 2.55 eV for Pb on O (2+), 2.71 eV for O on Pb (2+), 3.31 eV for interstitial Pb (+, spin 1/2), 3.77 eV for O on Pb (+, spin 1/2) and 4.79 eV for Pb on O (+, spin 1/2). Around the O vacancy (2+), its 4 nearest Pb (at first 2.23 to 2.46 Å away) move by 0.1 to 0.4 Å outwards.", "n-type limit: −0.04 eV, counted from the conduction-band bottom into the gap, and so inside the band. Only with the Fermi level there would the Pb vacancy (2−) cost nothing. In a gap this wide, the error in that edge leaves it open whether n-type doping is hindered. This is in the growth that favours n-type doping most, with chemical potentials, counted from the elements at 0 K, of 0.00 eV for Pb and −2.53 eV for O, in equilibrium with elemental Pb.", "In that growth, with the Fermi level at the conduction-band bottom, the formation energies, in the order in which the acceptors would pin it, are 0.07 eV for the Pb vacancy (2−), 0.56 eV for O on Pb (4−), 0.35 eV for interstitial O (2−), 2.10 eV for O on Pb (3−, spin 1/2), 3.73 eV for Pb on O (5−, spin 1/2), 3.45 eV for Pb on O (4−), 3.32 eV for Pb on O (3−, spin 1/2), 2.87 eV for Pb on O (2−), 3.48 eV for O on Pb (2−), 1.77 eV for interstitial O (−, spin 1/2), 2.35 eV for the Pb vacancy (−, spin 1/2), 3.33 eV for Pb on O (−, spin 1/2) and 5.38 eV for O on Pb (−, spin 1/2). Where a defect costs more at a greater charge, by these energies it never takes that charge with the Fermi level in the gap. Around the Pb vacancy (2−), its 4 nearest O (at first 2.23 to 2.46 Å away) move by 0.1 to 0.4 Å outwards.", "HSE06 often falls short in a gap this wide. DD-RSH-CAM, a hybrid whose exact exchange follows the crystal's screening in r²SCAN, puts the band edges 3.4 eV apart, by our DFT code and without spin–orbit coupling. In oxides that is often 0.5 eV or more too wide. With its edges in place of HSE06's, the same defects would give a p-type limit of 0.98 eV and an n-type limit of 0.05 eV. In our tests on four oxides and nitrides, published n-type limits lay within about 0.2 eV of DD-RSH-CAM's, and three p-type ones between the two hybrids'."]}, "run_times": {"this_property": ["Our DFT code, r²SCAN single point, 2 runs (8 atoms): 4 s (240 k-points) and 5 s (72 k-points) on 4 vCPUs (AMD EPYC 9R45).", "Our DFT code, r²SCAN single point with band energies, 5 runs (8 atoms): from 4 s (72 k-points, bands at 15 k-points) to 12 s (72 k-points, bands at 49 k-points) on 4 vCPUs, summing to 36 s.", "Our DFT code, HSE06 single point with band energies (8 atoms, 64 k-points, bands at 5 k-points): 53 s on 16 vCPUs (AMD EPYC).", "Our DFT code, r²SCAN DFPT Γ-point phonons, permittivity and Born charges with their ground state (8 atoms, 96 k-points, further k-points of its own for the field's response): 20 s on 16 vCPUs (AMD EPYC).", "Our DFT code, r²SCAN DFPT Γ-point phonons with their ground state (8 atoms, 384 k-points): 33 s on 16 vCPUs (AMD EPYC).", "pydefect, finite-size charge corrections, 73 runs: 2 to 5 s each on 4 vCPUs (AMD EPYC), summing to 4.0 min.", "Our DFT code, r²SCAN DFPT permittivity and Born charges with their ground state (8 atoms, 96 k-points, further k-points of its own for the field's response): 9 s on 16 vCPUs (AMD EPYC).", "Our DFT code, RPA@r²SCAN dielectric matrix at one q-point with its ground state (8 atoms, 4 k-points, 641 empty bands, 150 eV screening cutoff): 7 s on 16 vCPUs (AMD EPYC).", "Our DFT code, DD-RSH-CAM single point (8 atoms, 64 k-points): 26 s on 16 vCPUs (AMD EPYC).", "Our DFT code, DD-RSH-CAM's screened stand-in single point with band energies (8 atoms, 64 k-points, bands at 5 k-points): 58 s on 16 vCPUs (AMD EPYC).", "Its runs, timed or not, include those on the perfect crystal, and any on an element, but not those behind its hull of competing phases."]}}